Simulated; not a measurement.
{"formula": "PtCu15Au4", "space_group": "P4/mmm", "property": "orbital make-up of the electronic states", "method": {"name": "r²SCAN, with Löwdin's projections of the states", "program": "our DFT code", "known_error": "In our tests on 61 crystals, our DFT code and VASP agreed within 0.05 eV on a centre and 1 point on a share nine times in ten, but another choice of orbitals often changes a share by 10 to 60% of itself, and typically moves a centre by 0.1 eV, or by 0.3 for an early metal's d and 0.7 for a metal's p."}, "notes": ["Our DFT code projects the states on free atoms' orbitals, made orthogonal by Löwdin's method, and our own script averages over energy, so counts and shares are approximate.", "A shell's centre is the mean energy of the middle 80% of its filled states, over all its element's atoms, and its marks are the means around their 10% and 90% points. Its count includes its share of the bonds, so a formally empty shell has one too.", "Energies are from the Fermi level, and states are counted down to −12 eV. A shell may have gaps between its marks, so its centre is a mean and needn't be a level. Weight in a distant band can pull a mark far out, and the centre too.", "Densities of states are of both spins, and are converged to about 5%, except beside narrow peaks and in dips. Those at the Fermi level are averaged over about 0.1 eV, so beside a steep edge they take in its tail.", "These states are calculated without spin–orbit coupling, which would split Au 5d and Pt 5d."], "caution": "Some of these results are doubtful; see the notes after them.", "values": {"filled_shells": {"Pt 5d": {"electrons_per_atom": 9.3, "centre_eV": -3.36, "lower_mark_eV": -5.4, "upper_mark_eV": -1.1}, "Cu 3d": {"electrons_per_atom": 9.8, "centre_eV": -2.73, "lower_mark_eV": -4.5, "upper_mark_eV": -1.6}, "Au 5d": {"electrons_per_atom": 9.7, "centre_eV": -5.29, "lower_mark_eV": -6.5, "upper_mark_eV": -2.4}}, "states_at_the_fermi_level_per_eV_per_atom": 0.22, "mean_states_per_eV_per_atom_in_ranges_from_the_fermi_level": {"−1.5 to 0 eV": 0.5, "−0.3 to 0 eV": 0.23, "0 to 0.3 eV": 0.24, "0 to 1.5 eV": 0.26}, "shares_at_the_fermi_level_percent": {"Cu 3d": 26, "Au 5d": 5, "Pt 5d": 5, "the rest": 64}, "states_at_the_fermi_level_per_eV_per_atom_of_its_element": {"Pt 5d": 0.2, "Cu 3d": 0.077, "Au 5d": 0.06}}, "structure": {"cell": {"a": 3.729, "c": 18.551}, "sites": [["Pt", "1a", 0, 0, 0], ["Cu", "1c", 0.5, 0.5, 0], ["Cu", "2e", 0, 0.5, 0.5], ["Cu", "2h", 0.5, 0.5, 0.1977], ["Cu", "2h", 0.5, 0.5, 0.3992], ["Cu", "4i", 0, 0.5, 0.0971], ["Cu", "4i", 0, 0.5, 0.2985], ["Au", "2g", 0, 0, 0.1979], ["Au", "2g", 0, 0, 0.3993]], "relaxed_in": "r²SCAN", "starting_structure": "a calculated one from the Alexandria database"}, "ground_state": {"method": "r²SCAN", "program": "our DFT code", "energy_above_hull_meV_per_atom": 1, "magnetic_order": "none"}, "notes_on_the_results": {"notes": ["Within 1.5 eV of the Fermi level the density of states, per eV and atom and averaged over about 0.1 eV, is highest (1.28) at the lower end of that range. Within 1.5 eV of the Fermi level it is lowest (0.22) at the Fermi level.", "The rest of the states lies in shells that aren't named, such as most elements' outer s, or in no orbital, as between the atoms. At the Fermi level it is so large that the named shells are a poor description. Most metals' empty p shells aren't projected on, so their neighbours' counts and shares take in part of that weight."]}, "run_times": {"this_property": ["Our DFT code, r²SCAN single point with density of states (20 atoms, 300 k-points, 1,296-point k-mesh for the density of states): 32 s on 16 vCPUs (AMD EPYC)."]}}